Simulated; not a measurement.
{"formula": "Tb2Cu(SO4)2(TeO3)2", "space_group": "P-1", "property": "refractive index and optical absorption", "method": {"name": "r²SCAN by independent particles, moved to HSE06's gap, without excitons, local fields, phonons or spin–orbit coupling", "program": "our DFT code", "known_error": "We have no test on magnets or with 4f electrons held in the core, and in our tests on 54 other crystals with direct gaps over 1.2 eV, it missed the refractive index measured below the gap by 3% on average."}, "notes": ["The onsets share the error of HSE06's gap. In our tests on nine magnetic oxides of copper, HSE06's gap was always wider than the measured one, by 1.4 eV on average.", "The remaining notes are on the crystal's structure and ground state.", "Tb is calculated as trivalent, with its 4f electrons held in the core, so their moment and levels are left out. Its PAW file is pslibrary's, regenerated with an added f projector that was set by agreement with VASP.", "Tb's filled 4f level can really lie above the anions' bands, and narrow the gap greatly.", "The ground state's values with spin–orbit coupling are our DFT code's without it, plus the changes that VASP finds in r²SCAN, since our DFT code can't add it with our PAW files that hold 4f electrons in the core.", "r²SCAN can choose the wrong magnetic order, or give one to a crystal that really has none."], "caution": "Some of these results are doubtful; see the notes after them.", "values": {"refractive_index_at_long_wavelengths": 1.77, "electronic_permittivity": 3.14, "refractive_index_at_589_nm": 1.79, "refractive_index_at_589_nm_by_polarisation": {"at 34° from c": 1.74, "at 56° from b": 1.81, "at 9° from a": 1.83}, "birefringence_at_long_wavelengths": 0.084, "birefringence_at_589_nm": 0.093, "abbe_number": 56, "onset_of_direct_absorption_at_1_per_μm_eV": 4.68, "onset_above_band_gap_eV": 0.33, "onset_of_direct_absorption_at_10_per_μm_eV": 6.53, "direct_absorption_at_589_nm_per_μm": 0, "efficiency_of_an_ideal_solar_cell_0.5_μm_thick_by_direct_absorption_percent": 0.0}, "structure": {"cell": {"a": 5.171, "b": 7.857, "c": 8.146, "alpha": 62.33, "beta": 74.11, "gamma": 85.34}, "sites": [["Tb", "2i", 0.0662, 0.2498, 0.5208], ["Cu", "1a", 0, 0, 0], ["Te", "2i", 0.4924, 0.7281, 0.1522], ["S", "2i", 0.2565, 0.7456, 0.7512], ["O", "2i", 0.1403, 0.7433, 0.9369], ["O", "2i", 0.1488, 0.5835, 0.7396], ["O", "2i", 0.1766, 0.9202, 0.5941], ["O", "2i", 0.2527, 0.9276, 0.1558], ["O", "2i", 0.2552, 0.5597, 0.3878], ["O", "2i", 0.2709, 0.1861, 0.7578], ["O", "2i", 0.4481, 0.2597, 0.2858]], "relaxed_in": "r²SCAN", "starting_structure": "a measured one from the Crystallography Open Database"}, "ground_state": {"method": "r²SCAN", "program": "our DFT code", "energy_above_hull_meV_per_atom": 0, "magnetic_order_without_4f_moments": "antiferromagnetic"}, "notes_on_the_results": {"notes": ["Every transition is moved up by 2.67 eV, which makes the least direct gap 4.37 eV, as in HSE06. The band gap in HSE06 is 4.34 eV, and without phonons nothing is absorbed between the two.", "The transition across r²SCAN's least direct gap is forbidden or nearly so: its Kane energy 2|p|²/m is under 0.01 eV. No transition at that point up to 3.0 eV higher has a mean Kane energy of 1 eV.", "Direct absorption that is under 1 per μm, but can still matter in a thick piece, begins at the least direct gap of 4.37 eV.", "Some polarisation reaches 1 per μm at 4.66 eV, but from 4.79 to 5.45 eV none does, and only at 6.82 eV do they all. The first polarisation lies at 5° from a and the last at 28° from b, 82° apart. In between, the strongest absorption falls back to 0.00 per μm, at 4.86 eV.", "Up to 11 eV, the mean ε₂, smoothed, has peaks of 0.18 at 4.7 eV, 0.72 at 6.7 eV and 3.1 at 8.5 eV.", "The shift exceeds the gap that it corrects, so the strength of the absorption near the edge is uncertain. Where that absorption is strong, the index is uncertain too, even at long wavelengths. In a magnet one shift for all transitions is crude, and those within an ion's own shell, which colour many such crystals, are missing. If p, d or f levels of Te form a band edge, spin–orbit coupling mixes them, which can brighten a weak or forbidden transition, though not one that parity forbids, and can shrink the spread between polarisations. The 4f electrons of Tb are held in the core, so every transition from or to them is missing, and the real crystal can absorb light below these onsets.", "A weaker band lies below the main absorption, and the onset at 1 per μm may be either's.", "The remaining notes are on the crystal's structure and ground state.", "Without a U, the gap in r²SCAN of a compound with moments on an open d shell can be several times too narrow."]}, "run_times": {"this_property": ["Our DFT code, HSE06 single point with band energies (42 atoms, 18 k-points, bands at 6 k-points, spin-polarised): 16 min on 32 vCPUs (AMD EPYC).", "Our DFT code, r²SCAN single point with independent-particle optics, 2 runs (42 atoms, 80 k-points, spin-polarised): 2.4 min (1 k-point for the optics, 79 empty bands) and 65 min (142 empty bands) on 16 vCPUs (AMD EPYC).", "Together these used 27 vCPU-hours."]}}